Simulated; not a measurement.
{"formula": "Cu3Ag7", "space_group": "Cm", "property": "electric field gradients and quadrupole couplings", "method": {"name": "r²SCAN", "program": "dft", "known_error": "In our tests on 74 crystals, 83 quadrupole couplings of various elements lay typically 10% from the measured ones, and within 25% four times in five, though small ones can be far off."}, "caution": "Some of these results are doubtful; see the notes after them.", "values": {"sites": null}, "structure": {"cell": {"a": 19.117, "b": 2.855, "c": 5.77, "beta": 98.7}, "sites": [["Cu", "2a", 0, 0, 0], ["Cu", "2a", -0.0001, 0, 0.5615], ["Cu", "2a", 0.4138, 0, 0.7383], ["Ag", "2a", 0.2037, 0, 0.6277], ["Ag", "2a", 0.2052, 0, 0.1372], ["Ag", "2a", 0.4201, 0, 0.24], ["Ag", "2a", 0.5884, 0, 0.3248], ["Ag", "2a", 0.5985, 0, 0.8308], ["Ag", "2a", 0.8142, 0, 0.9328], ["Ag", "2a", 0.8154, 0, 0.4434]], "relaxed_in": "r²SCAN", "starting_structure": "a calculated one from the Open Quantum Materials Database"}, "ground_state": {"method": "r²SCAN", "program": "dft", "energy_above_hull_meV_per_atom": 63, "magnetic_order": "none"}, "notes_on_the_results": {"notes": ["The gradients are for atoms at rest. Vzz is the tensor's principal value of largest size, in 10²¹ V/m², and η its asymmetry. C_Q is the size of eQVzz/h, for ⁶³Cu, which has spin 3/2 and Q = −220 mb (Stone, IAEA, INDC(NDS)-0833, 2021). A site's number counts its element's sites in the structure's order. None is given as a value, since a gradient at Cu didn't settle.", "The gradient at Cu1 didn't settle, since its Vzz of about +0.34 changes by 0.13 on a coarser mesh of k-points.", "The gradient at Cu2 didn't settle, since its Vzz of about −0.30 changes by 0.13 on a coarser mesh of k-points.", "The gradient at Cu3 didn't settle, since its Vzz of about +0.39 changes by 0.17 on a coarser mesh of k-points.", "Vzz at other sites: Ag1 −0.73, Ag2 +0.61, Ag3 +0.84, Ag4 +0.32, Ag5 +1.05, Ag6 +0.18 (with η = 0.81, so of unsure sign), Ag7 +0.28. Vzz at Ag4, Ag6 and Ag7 is unsure, since it changes much with the k-points.", "At another element's site that isn't called unsure, a coarser mesh of k-points may change the gradient by up to a quarter, or by 0.04 × 10²¹ V/m² where it is small.", "The remaining notes are on the crystal's structure and ground state.", "Another structure of this formula, one from OQMD in space group P4/mmm, lies 28 meV per atom below the crystal."]}, "run_times": {"this_property": ["r²SCAN single point with electric field gradients, 2 runs (10 atoms): 86 s (1,375 k-points) and 2.8 min (2,880 k-points) on 16 vCPUs (Intel Xeon)."]}}